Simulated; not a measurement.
{"formula": "Ba2MgPt4Zn3", "space_group": "P-4m2", "property": "Bader charges", "method": {"name": "r²SCAN, with Bader's analysis of the density", "program": "our DFT code", "known_error": "In our tests on over 100 crystals, our DFT code's and VASP's mean charges of an element differed by 0.01 e in the median, and by about 0.3 e at most, in perchlorates, where our DFT code's match a calculation with all the electrons."}, "notes": ["Sites are numbered by element in the order of the structure's list, and are given only where an element's atoms differ by 0.05 e or more.", "A Bader charge is not an oxidation state: in a salt it's usually smaller, and in an alloy it also counts how the atoms share the space.", "Our own script averages the atoms' charges, and gives any maximum of the density on a bond between two like atoms of a non-metal or metalloid to those atoms.", "Electrons between the atoms, as in an electride, count as an atom's unless the density has a maximum there.", "The values leave out spin–orbit coupling."], "structure": {"cell": {"a": 4.387, "c": 10.904}, "sites": [["Ba", "2g", 0, 0.5, 0.2608], ["Mg", "1a", 0, 0, 0], ["Pt", "1c", 0.5, 0.5, 0.5], ["Pt", "1d", 0, 0, 0.5], ["Pt", "2g", 0, 0.5, 0.8626], ["Zn", "1b", 0.5, 0.5, 0], ["Zn", "2g", 0, 0.5, 0.6217]], "relaxed_in": "r²SCAN", "starting_structure": "a calculated one from the Alexandria database"}, "values": {"mean_charges_e": {"Ba": 1.3, "Mg": 1.53, "Pt": -1.26, "Zn": 0.31}, "charges_of_unlike_sites_e": {"Pt1": -0.82, "Pt2": -0.83, "Pt3": -1.7, "Zn1": 0.22, "Zn2": 0.35}, "mean_basin_volumes_Å3": {"Ba": 24.2, "Mg": 6.6, "Pt": 27.7, "Zn": 14.7}}, "ground_state": {"method": "r²SCAN", "program": "our DFT code", "energy_above_hull_meV_per_atom": 41, "magnetic_order": "none"}, "run_times": {"this_property": ["Our DFT code, r²SCAN single point with Bader charges (10 atoms, 432 k-points): 43 s on 4 vCPUs (AMD EPYC)."]}}